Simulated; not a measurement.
{"formula": "Sc4Ta2Ga3N3", "space_group": "C2/c", "property": "electric field gradients and quadrupole couplings", "method": {"name": "r²SCAN", "program": "dft", "known_error": "In our tests on 74 crystals, 83 quadrupole couplings of various elements lay typically 10% from the measured ones, and within 25% four times in five, though small ones can be far off."}, "notes": ["The gradients are for atoms at rest. Vzz is the tensor's principal value of largest size. A coupling is the size of eQVzz/h, for the isotope's tabulated quadrupole moment Q (Stone, IAEA, INDC(NDS)-0833, 2021). A site's number counts its element's sites in the structure's order.", "Spin–orbit coupling is left out, which can move the gradients at and beside Ta. In our tests it moved some heavy elements' by next to nothing, and Bi's in Bi₂Se₃ by over half."], "values": {"sites": {"Sc1": {"Vzz_1e21_V_per_m2": 0.86, "asymmetry": 0.25, "isotope": "45Sc", "quadrupole_coupling_size_MHz": 4.58, "highest_NQR_line_MHz": 0.976}, "Sc2": {"Vzz_1e21_V_per_m2": 0.85, "asymmetry": 0.2, "isotope": "45Sc", "quadrupole_coupling_size_MHz": 4.52, "highest_NQR_line_MHz": 0.965}, "Ta": {"Vzz_1e21_V_per_m2": 7.69, "asymmetry": 0.34, "isotope": "181Ta", "quadrupole_coupling_size_MHz": 590, "highest_NQR_line_MHz": 125}, "Ga1": {"Vzz_1e21_V_per_m2": -16.1, "asymmetry": 0.36, "Vzz_axis": "at 90° to its shortest bond (to Ga)", "isotope": "69Ga", "quadrupole_coupling_size_MHz": 66.6, "highest_NQR_line_MHz": 34.0}, "Ga2": {"Vzz_1e21_V_per_m2": -15.9, "asymmetry": 0.33, "Vzz_axis": "at 90° to its shortest bond (to Ga)", "isotope": "69Ga", "quadrupole_coupling_size_MHz": 65.8, "highest_NQR_line_MHz": 33.5}, "N1": {"Vzz_1e21_V_per_m2": -0.26, "asymmetry": 0.78, "isotope": "14N", "quadrupole_coupling_size_MHz": 0.13, "highest_NQR_line_MHz": 0.123}, "N2": {"Vzz_1e21_V_per_m2": 0.19, "asymmetry": 0.7, "isotope": "14N", "quadrupole_coupling_size_MHz": 0.093, "highest_NQR_line_MHz": 0.086}}}, "structure": {"cell": {"a": 9.58, "b": 5.553, "c": 13.853, "beta": 103.28}, "sites": [["Sc", "8f", 0.114, 0.077, 0.0929], ["Sc", "8f", 0.2164, 0.0872, 0.407], ["Ta", "8f", 0.0588, 0.4154, 0.9214], ["Ga", "4e", 0, 0.8696, 0.25], ["Ga", "8f", 0.1432, 0.439, 0.249], ["N", "4c", 0.25, 0.25, 0], ["N", "8f", 0.0835, 0.2489, 0.4998]], "relaxed_in": "r²SCAN", "starting_structure": "a calculated one from the Open Quantum Materials Database"}, "ground_state": {"method": "r²SCAN", "program": "dft", "energy_above_hull_meV_per_atom": 114, "magnetic_order": "none"}, "notes_on_the_results": {"notes": ["By Löwdin's projections, Ga1's p orbital along the axis of Vzz holds 1.10 electrons, and the two across it 0.67 each on average; Ga2's p orbital along the axis of Vzz holds 1.10 electrons, and the two across it 0.67 each on average. These counts move charge from anions to cations, so they compare only between sites with like neighbours, and to about 0.03 electron. In our tests such counts followed large changes of a gradient, but not always those of about 10%.", "At Sc1, Sc2, Ta, N1 and N2, a coarser mesh of k-points may change the gradient by up to a quarter, or by 0.04 × 10²¹ V/m² where it is small."]}, "run_times": {"this_property": ["r²SCAN single point with electric field gradients, 2 runs (24 atoms): 41 s (300 k-points) and 61 s (576 k-points) on 16 vCPUs (Intel Xeon).", "r²SCAN single point (24 atoms, 300 k-points): 46 s on 16 vCPUs (Intel Xeon).", "Together these used 39 vCPU-minutes."]}}